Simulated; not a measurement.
{"formula": "SrHfS3", "space_group": "R3c", "property": "orbital make-up of the electronic states", "method": {"name": "r²SCAN, with Löwdin's projections of the states", "program": "our DFT code", "known_error": "In our tests on 61 crystals, our DFT code and VASP agreed within 0.05 eV on a centre and 1 point on a share nine times in ten, but another choice of orbitals often changes a share by 10 to 60% of itself, and typically moves a centre by 0.1 eV, or by 0.3 for an early metal's d and 0.7 for a metal's p."}, "notes": ["Our DFT code projects the states on free atoms' orbitals, made orthogonal by Löwdin's method, and our own script averages over energy, so counts and shares are approximate.", "A shell's centre is the mean energy of the middle 80% of its filled states, over all its element's atoms, and its marks are the means around their 10% and 90% points. Its count includes its share of the bonds, so a formally empty shell has one too.", "Energies are from the valence-band top, and states are counted down to −17 eV. A shell may have gaps between its marks, so its centre is a mean and needn't be a level. Weight in a distant band can pull a mark far out, and the centre too.", "The shares of the highest filled and the lowest empty state are means over any states that are degenerate with them. Those within 0.3 eV can differ, since a flatter band nearby can outweigh that state.", "The rest of the states lies in shells that aren't named, such as most elements' outer s, or in no orbital, as between the atoms. Most metals' empty p shells aren't projected on, so their neighbours' counts and shares take in part of that weight.", "The empty d shell of Sr is projected on for the shares, and not for the counts.", "The d shell of Sr is wide enough to take in part of the neighbours' states, so its weight in the filled states can be too high.", "These states are calculated without spin–orbit coupling, which would split Hf 5d.", "The remaining notes are on the crystal's structure and ground state.", "The gap in r²SCAN is typically 20 to 30% too narrow, by our tests.", "With spin–orbit coupling a gap in r²SCAN is usually too narrow, so it needn't be nearer the real one than the gap without."], "caution": "The crystal's structure or ground state is in some doubt; see the notes after the results.", "values": {"filled_shells": {"Hf 5d": {"electrons_per_atom": 2.7, "centre_eV": null, "lower_mark_eV": null, "upper_mark_eV": -1.4}, "S 3p": {"electrons_per_atom": 4.9, "centre_eV": -2.06, "lower_mark_eV": -3.8, "upper_mark_eV": -0.5}}, "shares_within_0.3_eV_of_the_valence_band_top_percent": {"S 3p": 93, "Sr 4d": 3, "Hf 5d": 2, "the rest": 2}, "shares_within_0.3_eV_of_the_conduction_band_bottom_percent": {"Hf 5d": 85, "S 3p": 7, "Sr 4d": 4, "the rest": 5}, "shares_of_the_highest_filled_state_percent": {"S 3p": 96, "Hf 5d": 2, "the rest": 1}, "shares_of_the_lowest_empty_state_percent": {"Hf 5d": 88, "Sr 4d": 4, "S 3p": 4, "the rest": 4}}, "structure": {"cell": {"a": 6.983, "c": 16.943}, "sites": [["Sr", "6a", 0, 0, 0], ["Hf", "6a", 0, 0, 0.2325], ["S", "18b", 0.0887, 0.3384, 0.3103]], "relaxed_in": "r²SCAN", "starting_structure": "a calculated one from the Alexandria database"}, "ground_state": {"method": "r²SCAN", "program": "our DFT code", "energy_above_hull_meV_per_atom": 51, "magnetic_order": "none"}, "notes_on_the_results": {"notes": ["Part of Hf 5d lies far down, among the s bands, which pull its lower mark down to −11.5 eV, and can pull its centre too, which comes out at −3.75 eV, so neither is given as a value.", "The remaining notes are on the crystal's structure and ground state.", "The crystal lies 51 meV per atom above another structure of this formula, one from OQMD in space group Pnma."]}, "run_times": {"this_property": ["Our DFT code, r²SCAN single point with density of states, 2 runs (10 atoms, 5×5×5 k-mesh, 10×10×10 k-mesh for the density of states): 24 to 27 s each on 16 vCPUs (AMD EPYC).", "Of these, the runs added for the analysis of the shells (methods run: r²SCAN) used 6.4 vCPU-minutes.", "Of these, the runs added for the analysis of the band edges (methods run: r²SCAN) used 7.2 vCPU-minutes.", "A calculation may also rest on runs that weren't added for it."]}}